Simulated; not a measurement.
{"formula": "La2CoGaC", "space_group": "P4/mmm", "property": "Bader charges", "method": {"name": "r²SCAN, with Bader's analysis of the density", "program": "our DFT code", "known_error": "In our tests on over 100 crystals, our DFT code's and VASP's mean charges of an element differed by 0.01 e in the median, and by about 0.3 e at most, in perchlorates, where our DFT code's match a calculation with all the electrons."}, "notes": ["A Bader charge is not an oxidation state: in a salt it's usually smaller, and in an alloy it also counts how the atoms share the space.", "Our own script averages the atoms' charges, and gives any maximum of the density on a bond between two like atoms of a non-metal or metalloid to those atoms.", "Electrons between the atoms, as in an electride, count as an atom's unless the density has a maximum there.", "The remaining notes are on the crystal's structure and ground state.", "r²SCAN puts the magnetic metals Cr, Fe and Co too low in energy beside many of their compounds, so one that has been made can seem unstable, most of all where that element is among its competing phases.", "r²SCAN can give a metal moments that are too large, or that the real one lacks, and can choose the wrong order."], "structure": {"cell": {"a": 5.416, "c": 3.653}, "sites": [["La", "2e", 0, 0.5, 0.5], ["Co", "1a", 0, 0, 0], ["Ga", "1c", 0.5, 0.5, 0], ["C", "1b", 0, 0, 0.5]], "relaxed_in": "r²SCAN", "starting_structure": "a calculated one from the Alexandria database"}, "values": {"mean_charges_e": {"La": 1.41, "Co": -0.07, "Ga": -1.22, "C": -1.53}, "mean_basin_volumes_Å3": {"La": 23.0, "Co": 17.6, "Ga": 29.6, "C": 14.0}}, "ground_state": {"method": "r²SCAN", "program": "our DFT code", "energy_above_hull_meV_per_atom": 66, "magnetic_order": "antiferromagnetic"}, "run_times": {"this_property": ["Our DFT code, r²SCAN single point with Bader charges (10 atoms, 8×8×8 k-mesh, spin-polarised): 20 s on 16 vCPUs (AMD EPYC)."]}}